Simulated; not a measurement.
{"formula": "Li2Ta4O11", "space_group": "R-3c", "property": "effective masses", "method": {"name": "r²SCAN without spin–orbit coupling or phonons, as the bare bands' conductivity masses, averaged over each edge's carriers at 300 K", "program": "The DFT code and BoltzTraP2 26.3.1", "known_error": "In our tests against HSE06 with spin–orbit coupling, r²SCAN's mean masses were 8% off for the electrons of 12 semiconductors and 13% off for the holes of nine, which were mostly too light."}, "notes": ["A carrier's mass is the harmonic mean over directions.", "The distance to the next band is the least at one k-point, among the states within 0.1 eV of the edge.", "Spin–orbit coupling on its heavy atoms can change the masses markedly.", "Coordinates of k are in the reciprocal axes of the conventional cell.", "The remaining notes are on the crystal's structure and ground state.", "In a wide-gap oxide of Ti, V, Nb, Ta, Mo or W, the gap in r²SCAN is typically 0 to 15% below the measured edge of absorption, by our tests.", "With spin–orbit coupling a gap in r²SCAN is usually too narrow, so it needn't be nearer the real one than the gap without."], "structure": {"cell": {"a": 6.219, "c": 36.579}, "sites": [["Li", "12c", 0, 0, 0.1476], ["Ta", "6b", 0, 0, 0], ["Ta", "18e", 0.3586, 0, 0.25], ["O", "12c", 0, 0, 0.0933], ["O", "18e", 0.756, 0, 0.25], ["O", "36f", 0.0575, 0.2872, 0.531]], "relaxed_in": "r²SCAN", "starting_structure": "a calculated one from the Materials Project"}, "values": {"electron_mass_mₑ": 1.4, "electron_masses_by_direction_mₑ": {"in the ab plane": 1.7, "along c": 1.1}, "electron_density_of_states_mass_mₑ": 3.5, "effective_density_of_conduction_states_at_300_K_per_cm3": 1.6e+20, "conduction_bottom_at": "zone-boundary point k = (0, 0.5, 1)", "distance_to_the_next_conduction_band_eV": 0.12, "hole_mass_mₑ": 2.9, "hole_masses_by_direction_mₑ": {"in the ab plane": 2.4, "along c": 5.4}, "hole_density_of_states_mass_mₑ": 4.7, "effective_density_of_valence_states_at_300_K_per_cm3": 2.5e+20, "valence_top_at": "Γ", "distance_to_the_next_valence_band_eV": 0.0}, "ground_state": {"method": "r²SCAN", "program": "dft", "energy_above_hull_meV_per_atom": 31, "magnetic_order": "none"}, "notes_on_the_results": {"notes": ["Two bands meet at the valence top."]}, "run_times": {"this_property": ["r²SCAN single point with band energies, 5 runs (34 atoms, 32 k-points): from 12 s (bands at 28 k-points) to 50 s (bands at 320 k-points) on 16 vCPUs (AMD EPYC), summing to 2.4 min.", "BoltzTraP2, band interpolation and Boltzmann transport (34 atoms, 14 bands, 237 irreducible k-points): 6 s on 4 vCPUs (AMD EPYC).", "Together these used 38 vCPU-minutes."]}}